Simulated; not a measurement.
{"formula": "PtH2Br4", "space_group": "P-1", "property": "electric field gradients and quadrupole couplings", "method": {"name": "r²SCAN+rVV10", "program": "dft", "known_error": "In our tests on 74 crystals, 83 quadrupole couplings of various elements lay typically 10% from the measured ones, and within 25% four times in five, though small ones can be far off."}, "notes": ["The gradients are for atoms at rest. Vzz is the tensor's principal value of largest size. A coupling is the size of eQVzz/h, for the isotope's tabulated quadrupole moment Q (Stone, IAEA, INDC(NDS)-0833, 2021). A site's number counts its element's sites in the structure's order.", "Spin–orbit coupling is left out, which can move the gradients at and beside Pt. In our tests it moved some heavy elements' by next to nothing, and Bi's in Bi₂Se₃ by over half.", "Our tests had no ²H.", "The remaining notes are on the crystal's structure and ground state.", "In our tests on compounds of Rh, Ir, Pd, Pt or Au with oxygen or a halogen, the gap in r²SCAN+rVV10 was typically 30 to 50% narrower than HSE06's, which may itself be too wide.", "With spin–orbit coupling a gap in r²SCAN+rVV10 is usually too narrow, so it needn't be nearer the real one than the gap without."], "caution": "The crystal's structure or ground state is in some doubt; see the notes after the results.", "structure": {"cell": {"a": 4.242, "b": 5.67, "c": 7.76, "alpha": 61.88, "beta": 82.21, "gamma": 90.08}, "sites": [["Pt", "1a", 0, 0, 0], ["H", "2i", 0.0139, 0.3438, 0.2384], ["Br", "2i", 0.2095, 0.9447, 0.7141], ["Br", "2i", 0.2471, 0.5992, 0.2148]], "relaxed_in": "r²SCAN+rVV10", "starting_structure": "a calculated one from the Alexandria database"}, "values": {"sites": {"Pt": {"Vzz_1e21_V_per_m2": null}, "H": {"Vzz_1e21_V_per_m2": 0.48, "asymmetry": 0.08, "isotope": "2H", "quadrupole_coupling_size_MHz": 0.033, "highest_NQR_line_MHz": 0.026}, "Br1": {"Vzz_1e21_V_per_m2": -40.6, "asymmetry": 0.67, "Vzz_axis": "at 89° to the line to its nearest atom, an H", "isotope": "79Br", "quadrupole_coupling_size_MHz": 303, "highest_NQR_line_MHz": 163}, "Br2": {"Vzz_1e21_V_per_m2": -43.8, "asymmetry": 0.59, "Vzz_axis": "at 89° to the line to its nearest atom, an H", "isotope": "79Br", "quadrupole_coupling_size_MHz": 327, "highest_NQR_line_MHz": 173}}}, "ground_state": {"method": "r²SCAN+rVV10", "program": "dft", "energy_above_hull_meV_per_atom": 65, "magnetic_order": "none"}, "notes_on_the_results": {"notes": ["In 10²¹ V/m², Vzz comes out as −14.9 (asymmetry 0.17) at Pt. That isn't given as a value, since it's what is left of large parts that cancel, on which our codes have disagreed.", "By Löwdin's projections, Br1's p orbital along the axis of Vzz holds 1.98 electrons, and the two across it 1.62 each on average; Br2's p orbital along the axis of Vzz holds 1.99 electrons, and the two across it 1.60 each on average. These counts move charge from anions to cations, so they compare only between sites with like neighbours, and to about 0.03 electron. In our tests such counts followed large changes of a gradient, but not always those of about 10%.", "The remaining notes are on the crystal's structure and ground state.", "The crystal's relaxation moved far from the starting structure."]}, "run_times": {"this_property": ["r²SCAN+rVV10 single point with electric field gradients (7 atoms, 270 k-points): 8 s on 16 vCPUs (Intel Xeon).", "r²SCAN+rVV10 single point (7 atoms, 270 k-points): 10 s on 16 vCPUs (Intel Xeon).", "Together these used 4.8 vCPU-minutes."]}}